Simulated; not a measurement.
{"molecule": "Ti(SiH3)(OMe)3", "what": "How trimethoxo(silyl)titanium ionises, takes up an electron and breaks into ions, in the gas", "formula": "C3H12O3SiTi", "ligands": {"SiH3": "silyl", "OMe": "methoxo"}, "about": "Each species is calculated as one molecule in vacuum, in its lowest form found. Molecules are chosen to fill series, and some have never been made.", "series": ["The ions of M(SiH3)(OMe)3, in the gas", "The ions of Ti(OMe)3X, in the gas", "The ions of Ti(SiH3)X3, in the gas", "The ions of Ti(SiH3)₄₋ₙ(OMe)ₙ, in the gas", "Ions by the loss of SiH3 from M(SiH3)(OMe)3, in the gas", "Ions by the loss of X from Ti(OMe)3X, in the gas", "Ions by the loss of SiH3 from Ti(SiH3)X3, in the gas", "Ions by the loss of OMe from M(SiH3)(OMe)3, in the gas", "Ions by the loss of OMe from Ti(OMe)3X, in the gas", "Ions by the loss of X from Ti(SiH3)X3, in the gas"], "method": {"program": "PySCF 2.15.1, with density fitting. Our own code converges most of its orbitals, by direct minimisation, moves the atoms, and does some of its sums in a faster order.", "structures": "Relaxed in ωB97X-D3(BJ) and def2-TZVP (def2-SVP on C and H past 12 atoms), with core potentials beyond Kr, and with diffuse s and p functions for an anion. Differences of its forces gave the harmonic vibrations. Hirshfeld's charges and spins rest on spherical, spin-restricted Hartree–Fock atoms in their ground configurations, with fractional fillings.", "search": "A neutral's shapes, conformers and spins were searched with the learned potential OrbMol-v2, and then with DFT. Each ion was relaxed in its likely spins, first in def2-SVP, from the neutral's structure, from forms that the potential proposed and, with up to 8 atoms, from stretched and bent ones. It's the lowest form that any start reached, even if its bonds changed. Other isomers weren't searched for, and may lie lower.", "energies": "Differences of single points on those structures, with all electrons and scalar relativity (X2C), in x2c-TZVPPall with diffuse s, p and d functions (on H, x2c-TZVPall with a diffuse s). Each electronic state is the lowest found in ωB97X-D3(BJ), and the other methods start from it. Open shells are unrestricted, and so is a singlet where that was found to lower it. The main method is ωB97M-V, whose VV10 term is added after convergence, and B2GP-PLYP is a double hybrid. Each species has the spin that is lowest in ωB97M-V, unless all three other functionals put another lower. PBE0, and r²SCAN more so, tend to spread a hole or an extra electron too widely, which makes such ions too stable. An anion counts only if it holds its electron, in ωB97M-V and at its own structure, since the energy of one that doesn't depends on the basis.", "shared_terms": "Every method's value includes the same spin–orbit shift, from two-component X2C with Boettger's screening, in a split-valence basis, with 30% exact and 70% non-collinear Slater exchange, whose spin part is scaled where a transition metal's spin would otherwise change. In tests that scaling itself lowered a state by up to 0.14 eV (2% of an ionisation energy), and which states had it isn't recorded. The shift can also miss much of a degenerate level's lowering, which matters most in small radicals of heavy metals. Adiabatic values and thresholds are for 0 K, with the same unscaled zero-point energies. Vertical ones have none. An affinity is positive where the anion lies below the neutral.", "neutrals_whose_search_was_refined_in_PBE0-D3(BJ)_in_dft": ["Ti(SiH3)(OMe)3", "Ti(OMe)3", "SiH3", "Ti(SiH3)(OMe)2", "OCH3"]}, "checks_against_measurements": ["On 24 measured vertical ionisation energies of transition metals' compounds (d⁰ and d¹⁰ halides and oxides, metallocenes and two carbonyls), ωB97M-V is off by a mean of 0.22 eV (2.3%), which passes the limit of 5% that was set beforehand, as do its trends. It had no case like this one, so this counts as unchecked.", "On 23 measured adiabatic ionisation energies of transition metals' compounds (small oxides, carbonyls, Cp compounds and three monofluorides), ωB97M-V is off by a mean of 0.22 eV (2.9%), which passes the limit of 5% that was set beforehand, as do its trends. It had no case like this one, so this counts as unchecked.", "On 36 measured adiabatic electron affinities of transition metals' compounds (mostly oxides and carbonyls, with only two halides), ωB97M-V is off by a mean of 0.20 eV (9.8%), which passes the limit of 12% that was set beforehand, as do its trends. It had no case like this one, so this counts as unchecked.", "On 14 measured vertical detachment energies (two thirds of them of metal halides' closed-shell anions), ωB97M-V is off by a mean of 0.13 eV (2.7%), but that is too few to judge. It gave no value for 1 more. Its mean signed error is -2.0%, and its largest is 0.22 eV. Its differences between related molecules are 17% off, and 5 of the 5 that are clearly not zero have the right sign. The other methods' mean errors are PBE0-D3(BJ) 11.1% on 14, r²SCAN-D4 15.0% on 14, B2GP-PLYP-D3(BJ) 5.4% on 14, CCSD(T) 1.2% on 14.", "On 16 measured thresholds of dissociative ionisation (of halomethanes, three hydrides and three carbonyls), ωB97M-V is off by a mean of 0.25 eV (2.1%), which passes the limit of 3% that was set beforehand, as do its trends. It had no case like this one, so this counts as unchecked.", "Vertical affinities and the other thresholds have no check of their own."], "check_of_the_search": "120 of these molecules, of up to 25 atoms, were drawn at random and calculated again from other starts, with twice the search. Of 63 main-group ones, 59 kept their ionisation energies and adiabatic affinity within 0.05 eV (about 0.5% of an ionisation energy), and in 1 a value changed by over 0.2 eV or only one search found the ion. Of 57 with a transition metal, 54 kept their ionisation energies and adiabatic affinity within 0.05 eV (about 0.5% of an ionisation energy), and in none a value changed by over 0.2 eV or only one search found the ion.", "check_in_a_second_code": "Psi4 1.11 repeated ωB97M-V's single points for 56 small molecules drawn at random, from its own first guess and with no search for the electronic state. Of 99 adiabatic ionisation energies and affinities, 88 agree within 0.02 eV (about 0.2% of an ionisation energy, or 1% of an affinity), and 9 differ by over 0.1 eV. In 8 of those Psi4's total energies are the higher, as they would be if it stopped in a higher state. The median difference is 0.3 meV. ", "doubts": ["For 53 smaller compounds of Ti(IV), ωB97M-V's adiabatic affinities were a median 0.24 eV (14%) above CCSD(T)'s, its covalent bond energies 0.31 eV (8%) below, and its thresholds of attachment 0.37 eV (15%) below. The double hybrid's medians were within about 0.1 eV.", "Some of these results are doubtful; see the notes after them."], "ionisation": {"vertical_ionisation_energy": {"eV": {"ωB97M-V": 8.58, "PBE0-D3(BJ)": 8.33, "r²SCAN-D4": 8.16, "B2GP-PLYP-D3(BJ)": 8.31}, "agreement": "They agree on its sign, and span 0.42 eV (5% of ωB97M-V's).", "of_which_eV": {"spin–orbit": 0.0}}, "adiabatic_ionisation_energy": {"the_ion_is": "rearranged", "eV": {"ωB97M-V": 6.14, "PBE0-D3(BJ)": 6.36, "r²SCAN-D4": 6.53, "B2GP-PLYP-D3(BJ)": 6.3}, "agreement": "They agree on its sign, and span 0.39 eV (6% of ωB97M-V's).", "of_which_eV": {"zero-point": 0.09, "spin–orbit": 0.0}}, "the_ion's_relaxation_from_the_neutral's_structure_in_ωB97M-V_eV": -2.53, "the_orbital_that_is_emptied_in_ωB97M-V": {"percent_on": {"Si 3p": 50, "Ti 3d": 26, "H 1s": 9, "Ti 4s": 7, "beyond the free atoms' filled and partly filled shells": 5}, "rms_radius_Å": 1.6, "without_that_electron_it_is_a": "doublet"}, "notes": ["Ti(SiH3)(OMe)3⁺ has 1 new Si–O contact at a bonding distance (1.73 Å).", "A spectrum is unlikely to show the adiabatic value, since that form is so unlike the neutral, and a barrier may lie between them.", "In the search's def2-SVP, the lowest form with the neutral's bonds is a doublet 1.7 eV higher, which may not be a minimum."]}, "attachment": {"adiabatic_electron_affinity": {"eV": {"ωB97M-V": 1.02, "PBE0-D3(BJ)": 0.87, "r²SCAN-D4": 0.65, "B2GP-PLYP-D3(BJ)": 0.61}, "agreement": "They agree on its sign, and span 0.41 eV (40% of ωB97M-V's).", "of_which_eV": {"zero-point": 0.12, "spin–orbit": 0.0}}, "anion's_vertical_detachment_energy": {"eV": {"ωB97M-V": 1.84, "PBE0-D3(BJ)": 1.65, "r²SCAN-D4": 1.33, "B2GP-PLYP-D3(BJ)": 1.44}, "agreement": "They agree on its sign, and span 0.51 eV (28% of ωB97M-V's).", "of_which_eV": {"spin–orbit": 0.0}}, "the_extra_electron's_orbital_in_the_relaxed_anion_in_ωB97M-V": {"percent_on": {"Ti 3d": 83, "O 2p": 5, "beyond the free atoms' filled and partly filled shells": 8}, "rms_radius_Å": 1.2, "without_that_electron_it_is_a": "singlet"}, "notes": ["At the neutral's structure, Ti(SiH3)(OMe)3⁻ isn't bound in these calculations, so no vertical affinity is given.", "With its dipole of 3.2 D in ωB97M-V, the neutral may hold an electron very weakly at its own structure, farther out than these bases reach."]}, "breaking": {"a_threshold_is": "The least energy that an electron has to bring, for two parts at rest in their lowest forms. An ion can appear later than that, since no barrier or rate of breaking is calculated, and attachment happens only at the molecule's resonances, which aren't calculated either. A negative threshold means that the step gives out energy. To break a bond into neutrals or an ion pair, an electron usually has to excite the molecule first, which can take several eV more than the energy given. Only the breaks that are listed were calculated, and another, such as one within a ligand or the loss of H2 or HX, may need less.", "breaks": [{"parts": [{"species": "Ti(OMe)3", "name": "trimethoxotitanium", "spins": {"Ti(OMe)3": "doublet", "Ti(OMe)3⁺": "singlet", "Ti(OMe)3⁻": "singlet"}, "in_ωB97M-V_eV": {"adiabatic ionisation energy": 6.77, "adiabatic electron affinity": 0.06}}, {"species": "SiH3", "name": "silyl radical", "spins": {"SiH3": "doublet", "SiH3⁺": "singlet", "SiH3⁻": "singlet"}, "in_ωB97M-V_eV": {"adiabatic ionisation energy": 7.97, "adiabatic electron affinity": 1.45}}], "thresholds": [{"bond dissociation energy at 0 K": "Ti(SiH3)(OMe)3 → Ti(OMe)3 + SiH3", "eV": {"ωB97M-V": 1.97, "PBE0-D3(BJ)": 2.0, "r²SCAN-D4": 2.1, "B2GP-PLYP-D3(BJ)": 2.18}, "agreement": "They agree on its sign, and span 0.21 eV (11% of ωB97M-V's).", "of_which_eV": {"zero-point": -0.12, "spin–orbit": 0.0}}, {"dissociative ionisation": "e⁻ + Ti(SiH3)(OMe)3 → Ti(OMe)3⁺ + SiH3 + 2 e⁻", "eV": {"ωB97M-V": 8.74, "PBE0-D3(BJ)": 8.63, "r²SCAN-D4": 8.5, "B2GP-PLYP-D3(BJ)": 8.61}, "agreement": "They agree on its sign, and span 0.24 eV (3% of ωB97M-V's).", "of_which_eV": {"zero-point": -0.07, "spin–orbit": 0.0}, "dissociation_energy_of_Ti(SiH3)(OMe)3⁺_into_these_in_ωB97M-V_eV": 2.6}, {"dissociative ionisation": "e⁻ + Ti(SiH3)(OMe)3 → Ti(OMe)3 + SiH3⁺ + 2 e⁻", "eV": {"ωB97M-V": 9.94, "PBE0-D3(BJ)": 10.22, "r²SCAN-D4": 10.44, "B2GP-PLYP-D3(BJ)": 10.2}, "agreement": "They agree on its sign, and span 0.50 eV (5% of ωB97M-V's).", "of_which_eV": {"zero-point": -0.09, "spin–orbit": 0.0}, "dissociation_energy_of_Ti(SiH3)(OMe)3⁺_into_these_in_ωB97M-V_eV": 3.8}, {"dissociative attachment": "e⁻ + Ti(SiH3)(OMe)3 → Ti(OMe)3⁻ + SiH3", "eV": {"ωB97M-V": 1.91, "PBE0-D3(BJ)": 2.09, "r²SCAN-D4": 2.14, "B2GP-PLYP-D3(BJ)": 2.22}, "agreement": "They agree on its sign, and span 0.31 eV (16% of ωB97M-V's).", "of_which_eV": {"zero-point": -0.2, "spin–orbit": 0.0}, "dissociation_energy_of_Ti(SiH3)(OMe)3⁻_into_these_in_ωB97M-V_eV": 2.93}, {"dissociative attachment": "e⁻ + Ti(SiH3)(OMe)3 → Ti(OMe)3 + SiH3⁻", "eV": {"ωB97M-V": 0.52, "PBE0-D3(BJ)": 0.68, "r²SCAN-D4": 0.83, "B2GP-PLYP-D3(BJ)": 0.94}, "agreement": "They agree on its sign, and span 0.42 eV (81% of ωB97M-V's).", "of_which_eV": {"zero-point": -0.17, "spin–orbit": 0.0}, "dissociation_energy_of_Ti(SiH3)(OMe)3⁻_into_these_in_ωB97M-V_eV": 1.54}, {"ion pair": "e⁻ + Ti(SiH3)(OMe)3 → Ti(OMe)3⁺ + SiH3⁻ + e⁻", "eV": {"ωB97M-V": 7.29, "PBE0-D3(BJ)": 7.32, "r²SCAN-D4": 7.23, "B2GP-PLYP-D3(BJ)": 7.37}, "agreement": "They agree on its sign, and span 0.14 eV (2% of ωB97M-V's).", "of_which_eV": {"zero-point": -0.12, "spin–orbit": 0.0}}]}, {"parts": [{"species": "Ti(SiH3)(OMe)2", "name": "dimethoxo(silyl)titanium", "spins": {"Ti(SiH3)(OMe)2": "doublet", "Ti(SiH3)(OMe)2⁺": "triplet", "Ti(SiH3)(OMe)2⁻": "triplet"}, "in_ωB97M-V_eV": {"adiabatic ionisation energy, to Ti(SiH3)(OMe)2⁺ (rearranged)": 6.63, "adiabatic electron affinity": 0.93}, "notes": ["Ti(SiH3)(OMe)2⁺ has 1 new Ti–H contact at a bonding distance (2.18 Å) and 1 new Si–O contact at a bonding distance (1.68 Å).", "In the search's def2-SVP, the lowest form with the neutral's bonds is a singlet 0.4 eV higher, which may not be a minimum."]}, {"species": "OCH3", "name": "methoxy radical", "spins": {"OCH3": "doublet", "OCH3⁺": "singlet", "OCH3⁻": "singlet"}, "in_ωB97M-V_eV": {"adiabatic ionisation energy, to OCH3⁺ (rearranged)": 7.17, "adiabatic electron affinity": 1.46}, "notes": ["OCH3⁺ has 1 stretched or broken C–H bond (1.89 Å) and 1 new O–H contact at a bonding distance (0.98 Å).", "In the search's def2-SVP, the lowest form with the neutral's bonds is a triplet 3.5 eV higher, which may not be a minimum."]}], "thresholds": [{"bond dissociation energy at 0 K": "Ti(SiH3)(OMe)3 → Ti(SiH3)(OMe)2 + OCH3", "eV": {"ωB97M-V": 4.19, "PBE0-D3(BJ)": 4.19, "r²SCAN-D4": 4.44, "B2GP-PLYP-D3(BJ)": 4.55}, "agreement": "They agree on its sign, and span 0.36 eV (9% of ωB97M-V's).", "of_which_eV": {"zero-point": -0.17, "spin–orbit": 0.0}}, {"dissociative ionisation": "e⁻ + Ti(SiH3)(OMe)3 → Ti(SiH3)(OMe)2⁺ (rearranged) + OCH3 + 2 e⁻", "eV": {"ωB97M-V": 10.82, "PBE0-D3(BJ)": 10.95, "r²SCAN-D4": 11.25, "B2GP-PLYP-D3(BJ)": 11.2}, "agreement": "They agree on its sign, and span 0.43 eV (4% of ωB97M-V's).", "of_which_eV": {"zero-point": -0.05, "spin–orbit": 0.0}, "dissociation_energy_of_Ti(SiH3)(OMe)3⁺_into_these_in_ωB97M-V_eV": 4.68}, {"dissociative ionisation": "e⁻ + Ti(SiH3)(OMe)3 → Ti(SiH3)(OMe)2 + OCH3⁺ (rearranged) + 2 e⁻", "eV": {"ωB97M-V": 11.36, "PBE0-D3(BJ)": 11.56, "r²SCAN-D4": 11.88, "B2GP-PLYP-D3(BJ)": 11.72}, "agreement": "They agree on its sign, and span 0.52 eV (5% of ωB97M-V's).", "of_which_eV": {"zero-point": -0.06, "spin–orbit": 0.0}, "dissociation_energy_of_Ti(SiH3)(OMe)3⁺_into_these_in_ωB97M-V_eV": 5.22}, {"dissociative attachment": "e⁻ + Ti(SiH3)(OMe)3 → Ti(SiH3)(OMe)2⁻ + OCH3", "eV": {"ωB97M-V": 3.26, "PBE0-D3(BJ)": 3.28, "r²SCAN-D4": 3.58, "B2GP-PLYP-D3(BJ)": 3.82}, "agreement": "They agree on its sign, and span 0.56 eV (17% of ωB97M-V's).", "of_which_eV": {"zero-point": -0.27, "spin–orbit": 0.0}, "dissociation_energy_of_Ti(SiH3)(OMe)3⁻_into_these_in_ωB97M-V_eV": 4.28}, {"dissociative attachment": "e⁻ + Ti(SiH3)(OMe)3 → Ti(SiH3)(OMe)2 + OCH3⁻", "eV": {"ωB97M-V": 2.73, "PBE0-D3(BJ)": 2.82, "r²SCAN-D4": 3.05, "B2GP-PLYP-D3(BJ)": 3.05}, "agreement": "They agree on its sign, and span 0.32 eV (12% of ωB97M-V's).", "of_which_eV": {"zero-point": -0.2, "spin–orbit": 0.0}, "dissociation_energy_of_Ti(SiH3)(OMe)3⁻_into_these_in_ωB97M-V_eV": 3.74}, {"ion pair": "e⁻ + Ti(SiH3)(OMe)3 → Ti(SiH3)(OMe)2⁺ (rearranged) + OCH3⁻ + e⁻", "eV": {"ωB97M-V": 9.36, "PBE0-D3(BJ)": 9.58, "r²SCAN-D4": 9.86, "B2GP-PLYP-D3(BJ)": 9.7}, "agreement": "They agree on its sign, and span 0.50 eV (5% of ωB97M-V's).", "of_which_eV": {"zero-point": -0.08, "spin–orbit": 0.0}}]}], "notes": ["In ωB97M-V the lowest dissociative ionisation here is e⁻ + Ti(SiH3)(OMe)3 → Ti(OMe)3⁺ + SiH3 + 2 e⁻, at 8.74 eV. It's the lowest in the other methods too.", "In ωB97M-V the lowest dissociative attachment here is e⁻ + Ti(SiH3)(OMe)3 → Ti(OMe)3 + SiH3⁻, at 0.52 eV. It's the lowest in the other methods too."]}, "structures": [{"species": "Ti(SiH3)(OMe)3", "spin": "singlet", "in_ωB97X-D3(BJ)": {"parts": [{"part": "Ti", "count": 1, "Hirshfeld_charge_e": 0.53}, {"part": "SiH3", "count": 1, "distances_Å": {"Ti–Si": 2.55}, "Hirshfeld_charge_e": -0.14}, {"part": "OMe", "count": 3, "distances_Å": {"Ti–O": 1.776}, "Hirshfeld_charge_e": -0.13}], "angles_degrees": {"O–Ti–O": [115, 116], "O–Ti–Si": [102]}, "zero_point_energy_eV": 4.095, "atoms_Å": "Ti 0.000 0.000 0.000; Si -1.710 -0.371 1.855; H -1.181 0.013 3.200; H -2.959 0.426 1.650; H -2.134 -1.801 1.962; C -1.091 -1.729 -2.298; O -0.837 -0.663 -1.419; H -0.981 -1.390 -3.341; H -0.392 -2.564 -2.119; H -2.122 -2.094 -2.153; C 2.600 -1.042 1.278; O 1.382 -0.949 0.584; H 2.986 -0.040 1.536; H 3.348 -1.562 0.657; H 2.456 -1.615 2.209; C -0.099 3.057 -0.420; O 0.204 1.763 0.032; H -0.747 3.023 -1.312; H -0.619 3.617 0.375; H 0.831 3.593 -0.676"}}, {"species": "Ti(SiH3)(OMe)3⁺", "spin": "doublet", "⟨S²⟩_in_ωB97M-V": 0.75, "starts_relaxed": {"by the learned potential": 32, "by DFT": 3}, "in_ωB97X-D3(BJ)": {"parts": [{"part": "Ti", "count": 1, "Hirshfeld_charge_e": 0.7, "Hirshfeld_spin": 0.99}, {"part": "SiH3", "count": 1, "distances_Å": {"Ti–Si": 3.335}, "Hirshfeld_charge_e": 0.36, "Hirshfeld_spin": 0.01}, {"part": "OMe", "count": 1, "distances_Å": {"Ti–O": 2.045}, "Hirshfeld_charge_e": 0.09, "Hirshfeld_spin": 0.01}, {"part": "OMe", "count": 2, "distances_Å": {"Ti–O": 1.755}, "Hirshfeld_charge_e": -0.08, "Hirshfeld_spin": 0.0}], "angles_degrees": {"O–Ti–O": [115, 118, 126], "O–Ti–Si": [25, 93, 141]}, "zero_point_energy_eV": 4.185, "atoms_Å": "Ti 0.000 0.000 0.000; Si -2.948 -1.381 0.726; H -3.034 0.067 0.992; H -3.804 -1.840 -0.385; H -3.072 -2.223 1.931; C -0.890 -2.911 -0.162; O -1.316 -1.554 0.183; H 0.160 -2.870 -0.481; H -0.988 -3.552 0.726; H -1.518 -3.284 -0.983; C 2.968 -0.479 -0.947; O 1.611 -0.446 -0.535; H 3.392 0.535 -0.922; H 3.027 -0.875 -1.972; H 3.539 -1.131 -0.269; C -0.803 2.997 0.588; O -0.568 1.618 0.358; H 0.143 3.554 0.513; H -1.512 3.376 -0.163; H -1.228 3.131 1.594"}}, {"species": "Ti(SiH3)(OMe)3⁻", "spin": "doublet", "⟨S²⟩_in_ωB97M-V": 0.75, "starts_relaxed": {"by the learned potential": 32, "by DFT": 3}, "in_ωB97X-D3(BJ)": {"parts": [{"part": "Ti", "count": 1, "Hirshfeld_charge_e": 0.4, "Hirshfeld_spin": 0.89}, {"part": "SiH3", "count": 1, "distances_Å": {"Ti–Si": 2.635}, "Hirshfeld_charge_e": -0.4, "Hirshfeld_spin": 0.04}, {"part": "OMe", "count": 2, "distances_Å": {"Ti–O": 1.877}, "Hirshfeld_charge_e": -0.32, "Hirshfeld_spin": 0.01}, {"part": "OMe", "count": 1, "distances_Å": {"Ti–O": 1.909}, "Hirshfeld_charge_e": -0.36, "Hirshfeld_spin": 0.05}], "angles_degrees": {"O–Ti–O": [108, 122], "O–Ti–Si": [102, 107, 108]}, "zero_point_energy_eV": 3.978, "atoms_Å": "Ti 0.000 0.000 0.000; Si -1.379 -0.518 2.185; H -0.876 0.186 3.432; H -2.863 -0.216 2.271; H -1.359 -1.961 2.652; C -0.511 -2.494 -1.543; O -0.633 -1.119 -1.368; H -0.344 -2.745 -2.612; H 0.340 -2.918 -0.970; H -1.427 -3.031 -1.219; C 2.273 -1.135 1.645; O 1.754 -0.578 0.483; H 3.047 -0.481 2.101; H 2.760 -2.115 1.444; H 1.500 -1.312 2.423; C 0.657 2.837 0.585; O 0.029 1.867 -0.192; H -0.042 3.291 1.317; H 1.514 2.426 1.159; H 1.051 3.659 -0.048"}}], "notes_on_the_results": {"doubts": ["The methods disagree on the spin of Ti(SiH3)(OMe)2⁺: the singlet is lower in r²SCAN-D4 and B2GP-PLYP-D3(BJ), by up to 0.29 eV. The relaxed Ti(SiH3)(OMe)2⁺ is taken as the triplet in every method."]}, "run_times": ["ωB97X-D3(BJ) relaxations of a neutral species, with its vibrations, and its single points in four functionals and with spin–orbit coupling, and its ions at that structure, its Hartree–Fock orbitals and its dipole in small fields, in PySCF, 3 runs (15 to 20 atoms): 1,355 to 1,994 s each on 8 vCPUs (AMD EPYC).", "search over the ions' shapes, conformers and spins, with the learned potential OrbMol-v2, 5 runs (4 to 20 atoms): 14 to 151 s each on 4 vCPUs (AMD EPYC, Intel Xeon).", "ωB97X-D3(BJ) relaxations of a cation, with its vibrations, and its single points in four functionals and with spin–orbit coupling, in PySCF, 3 runs (15 to 20 atoms): 727 to 1,918 s each on 8 vCPUs (AMD EPYC, Intel Xeon).", "ωB97X-D3(BJ) relaxations of an anion, with its vibrations, and its single points in four functionals and with spin–orbit coupling, in PySCF, 3 runs (15 to 20 atoms): 1,152 to 3,408 s each on 8 vCPUs (AMD EPYC).", "ωB97X-D3(BJ) relaxations of a neutral species, with its vibrations, and its single points in four functionals and with spin–orbit coupling, and its ions at that structure, its Hartree–Fock orbitals and its dipole in small fields, in PySCF, 2 runs (4 to 5 atoms): 38 to 64 s each on 4 vCPUs (AMD EPYC, Intel Xeon).", "ωB97X-D3(BJ) relaxations of a cation, with its vibrations, and its single points in four functionals and with spin–orbit coupling, in PySCF, 2 runs (4 to 5 atoms): 35 to 71 s each on 4 vCPUs (AMD EPYC).", "ωB97X-D3(BJ) relaxations of an anion, with its vibrations, and its single points in four functionals and with spin–orbit coupling, in PySCF, 2 runs (4 to 5 atoms): 55 to 70 s each on 4 vCPUs (AMD EPYC)."]}